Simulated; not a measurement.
{"formula": "ScNiP", "space_group": "Pnma", "property": "vacancy", "of": {"defect": "P vacancy", "charge": 0}, "method": {"name": "r²SCAN supercell, relaxed in a fixed cell", "program": "dft", "known_error": "In 25 pure metals the vacancy's energy was 0.3 eV from the measured one on average and up to 1.1 eV off; no alloy or metallic compound was checked, and of magnetic compounds only two oxides, whose O vacancies were 0.3 and 0.9 eV too high."}, "notes": ["It is in a supercell of 48 atoms that repeats every 9.5 Å.", "In the compound the chemical potential of P is at most its element's, and wherever it is lower, the vacancy costs less by as much."], "caution": "The crystal's structure or ground state is in some doubt; see the notes after the results.", "structure": {"cell": {"a": 6.327, "b": 3.73, "c": 7.034}, "sites": [["Sc", "4c", 0.0198, 0.25, 0.1858], ["Ni", "4c", 0.1401, 0.25, 0.5608], ["P", "4c", 0.2668, 0.25, 0.8826]], "relaxed_in": "r²SCAN", "starting_structure": "a calculated one from the Materials Project"}, "values": {"formation_energy_with_its_atom_put_in_its_element_eV": 4.33, "the_same_with_no_atom_moved_eV": 4.58, "element_as": "black P (space group Cmce; measured enthalpies usually start from red P or else from white P, which lies higher)", "change_of_net_moment_muB": 0.0}, "ground_state": {"method": "r²SCAN", "program": "dft", "energy_above_hull_meV_per_atom": 0, "magnetic_order": "none"}, "notes_on_the_results": {"notes": ["Relaxing moves the nearest atoms: 4 Ni by between 0.01 Å inwards and 0.16 Å outwards; 5 Sc by between 0.11 Å inwards and 0.01 Å outwards.", "A learned potential (PET-OMat) gave DFT its first guess, and found no other low minimum by pushing the atoms around this vacancy.", "The remaining notes are on the crystal's structure and ground state.", "The ground state's bands, in r²SCAN, touch or overlap only slightly, and that functional can close a real gap."]}, "run_times": {"this_property": ["The learned potential PET-OMat, relaxations of a supercell with a vacancy (47 atoms, 1 defect position): 24 s on 16 vCPUs (AMD EPYC).", "r²SCAN relaxation in a fixed cell, 2 runs (3×3×3 k-mesh): 44 s (47 atoms, 5 steps) and 57 s (48 atoms, 4 steps) on 16 vCPUs (Intel Xeon).", "r²SCAN single point, 4 runs (47 atoms): from 22 s (3×3×3 k-mesh) to 3.8 min (3×3×3 k-mesh, spin-polarised) on 16 vCPUs (Intel Xeon), summing to 9.5 min.", "r²SCAN single point, 2 runs (12 atoms): 11 s (108 k-points) and 45 s (864 k-points) on 4 vCPUs (Intel Xeon 6975P-C).", "Together these used 3.2 vCPU-hours.", "Its runs, timed or not, include those on the perfect crystal, but not any shared ones behind its element's energy."]}}